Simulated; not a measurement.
{"formula": "TaMnPd14", "space_group": "P4/mmm", "property": "Bader charges", "method": {"name": "r²SCAN, with Bader's analysis of the density", "program": "our DFT code", "known_error": "In our tests on over 100 crystals, our DFT code's and VASP's mean charges of an element differed by 0.01 e in the median, and by about 0.3 e at most, in perchlorates, where our DFT code's match a calculation with all the electrons."}, "notes": ["Sites are numbered by element in the order of the structure's list, and are given only where an element's atoms differ by 0.05 e or more.", "A Bader charge is not an oxidation state: in a salt it's usually smaller, and in an alloy it also counts how the atoms share the space.", "Our own script averages the atoms' charges, and gives any maximum of the density on a bond between two like atoms of a non-metal or metalloid to those atoms.", "Electrons between the atoms, as in an electride, count as an atom's unless the density has a maximum there.", "The values leave out spin–orbit coupling.", "The remaining notes are on the crystal's structure and ground state.", "r²SCAN can give a metal moments that are too large, or that the real one lacks, and can choose the wrong order."], "caution": "The crystal's structure or ground state is in some doubt; see the notes after the results.", "structure": {"cell": {"a": 5.558, "c": 7.771}, "sites": [["Ta", "1a", 0, 0, 0], ["Mn", "1c", 0.5, 0.5, 0], ["Pd", "1b", 0, 0, 0.5], ["Pd", "1d", 0.5, 0.5, 0.5], ["Pd", "2e", 0, 0.5, 0.5], ["Pd", "2f", 0, 0.5, 0], ["Pd", "8r", 0.248, 0.248, 0.2438]], "relaxed_in": "r²SCAN", "starting_structure": "a calculated one from the Alexandria database"}, "values": {"mean_charges_e": {"Ta": 1.69, "Mn": 0.99, "Pd": -0.19}, "charges_of_unlike_sites_e": {"Pd1": -0.01, "Pd2": -0.08, "Pd3": -0.06, "Pd4": -0.33, "Pd5": -0.23}, "mean_basin_volumes_Å3": {"Ta": 12.5, "Mn": 10.6, "Pd": 15.5}}, "ground_state": {"method": "r²SCAN", "program": "our DFT code", "energy_above_hull_meV_per_atom": 27, "magnetic_order": "ferromagnetic", "kind_of_order_is_decided_in_this_method": false}, "notes_on_the_results": {"notes": ["The remaining notes are on the crystal's structure and ground state.", "The magnetic order is undecided, since the lowest states are too close to rank with confidence."]}, "run_times": {"this_property": ["Our DFT code, r²SCAN single point with Bader charges (16 atoms, 864 k-points, spin-polarised): 96 s on 16 vCPUs (AMD EPYC)."]}}